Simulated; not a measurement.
{"formula": "Zr5N2", "space_group": "C2/c", "property": "orbital make-up of the electronic states", "method": {"name": "r²SCAN, with Löwdin's projections of the states", "program": "our DFT code", "known_error": "In our tests on 61 crystals, our DFT code and VASP agreed within 0.05 eV on a centre and 1 point on a share nine times in ten, but another choice of orbitals often changes a share by 10 to 60% of itself, and typically moves a centre by 0.1 eV, or by 0.3 for an early metal's d and 0.7 for a metal's p."}, "notes": ["Our DFT code projects the states on free atoms' orbitals, made orthogonal by Löwdin's method, and our own script averages over energy, so counts and shares are approximate.", "A shell's centre is the mean energy of the middle 80% of its filled states, over all its element's atoms, and its marks are the means around their 10% and 90% points. Its count includes its share of the bonds, so a formally empty shell has one too.", "What a shell has below the lowest energy that is counted, as in the 2s bands of N, O and F, is left out, so its count can be short.", "Energies are from the Fermi level, and states are counted down to −12 eV. A shell may have gaps between its marks, so its centre is a mean and needn't be a level. Weight in a distant band can pull a mark far out, and the centre too.", "Densities of states are of both spins, and are converged to about 5%, except beside narrow peaks and in dips. Those at the Fermi level are averaged over about 0.1 eV, so beside a steep edge they take in its tail.", "The rest of the states lies in shells that aren't named, such as most elements' outer s, or in no orbital, as between the atoms. Most metals' empty p shells aren't projected on, so their neighbours' counts and shares take in part of that weight."], "structure": {"cell": {"a": 14.502, "b": 5.528, "c": 6.243, "beta": 104.08}, "sites": [["Zr", "4e", 0, 0.0798, 0.25], ["Zr", "8f", 0.1029, 0.436, 0.9762], ["Zr", "8f", 0.2045, 0.0678, 0.6354], ["N", "8f", 0.1499, 0.2454, 0.3029]], "relaxed_in": "r²SCAN", "starting_structure": "a calculated one from the Alexandria database"}, "values": {"filled_shells": {"Zr 4d": {"electrons_per_atom": 2.8, "centre_eV": -1.75, "lower_mark_eV": -5.0, "upper_mark_eV": -0.3}, "N 2p": {"electrons_per_atom": 4.1, "centre_eV": -4.62, "lower_mark_eV": -5.6, "upper_mark_eV": -3.1}}, "states_at_the_fermi_level_per_eV_per_atom": 0.58, "mean_states_per_eV_per_atom_in_ranges_from_the_fermi_level": {"−1.5 to 0 eV": 0.89, "−0.3 to 0 eV": 0.75, "0 to 0.3 eV": 0.45, "0 to 1.5 eV": 0.57}, "shares_at_the_fermi_level_percent": {"Zr 4d": 85, "N 2p": 4, "the rest": 11}, "states_at_the_fermi_level_per_eV_per_atom_of_its_element": {"Zr 4d": 0.69, "N 2p": 0.082}}, "ground_state": {"method": "r²SCAN", "program": "our DFT code", "energy_above_hull_meV_per_atom": 17, "magnetic_order": "none"}, "notes_on_the_results": {"notes": ["Within 1.5 eV of the Fermi level the density of states, per eV and atom and averaged over about 0.1 eV, is highest (1.12) at −0.75 eV. It stays above half of that from −2.08 to +0.03 eV. Within 1.5 eV of the Fermi level it is lowest (0.42) at +0.20 eV."]}, "run_times": {"this_property": ["Our DFT code, r²SCAN single point with density of states (14 atoms, 294 k-points, 1,859-point k-mesh for the density of states): 63 s on 16 vCPUs (AMD EPYC)."]}}